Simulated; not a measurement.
{"formula": "U2Rh3Si5", "space_group": "Ibam", "property": "magnetic ground state among collinear orders", "method": {"name": "r²SCAN", "program": "dft", "known_error": "On compounds of Ce, Yb and the actinides in our tests, it told rightly whether a magnet has a net moment or is an antiferromagnet in 29 of 41, and gave moments to 30 of 43 that have no magnetic order."}, "notes": ["The moments are spins alone, and a site's is that within a sphere whose radius is about 0.4 of its atom's shortest bond.", "The values with spin–orbit coupling rest on a further run, with no atom moved and the spins started along c. All the others leave it out.", "A partly filled 5f shell has several states in r²SCAN, and a calculation can end in one that is up to 0.1 eV per atom above the lowest, with another gap and another ranking of the magnetic orders. In our tests, r²SCAN's volumes for metals with moments on uranium ran from 4% too small to 7% too large.", "The moments on uranium are the spins alone, without the orbital moment, which opposes the spin and is usually as large or larger. The real moments on uranium, and their order, may be quite different, and in many such metals they vanish.", "The fillings of the 5f orbitals in these states weren't compared, so some of the difference between them may not be a coupling of the spins.", "DFT can miss strong correlation in the 5f bands of uranium, so the real states at the Fermi level may be quite different.", "r²SCAN can give a metal moments that are too large, or that the real one lacks, and can choose the wrong order."], "caution": "Some of these results are doubtful; see the notes after them.", "values": {"magnetic_order": "antiferromagnetic", "kind_of_order_is_decided_in_this_method": true, "net_moment_μB_per_formula_unit": 0.0, "site_moments_μB": {"U": [2.27, -2.27]}, "with_spin_orbit": {"sizes_of_spin_moments_μB": {"U": 2.08}}, "without_it_on_the_same_k_points": {"sizes_of_spin_moments_μB": {"U": 2.27}}, "list_of_orders": [{"order": "the ground state's order (spins opposed in all of the U–U pairs at 4.00 Å, none at 4.22 Å and all at 5.35 Å)", "energy_meV_per_magnetic_atom": -44}, {"order": "spins opposed in none of the U–U pairs at 4.00 Å, none at 4.22 Å and all at 5.35 Å", "energy_meV_per_magnetic_atom": -30}, {"order": "spins opposed in none of the U–U pairs at 4.00 Å, all at 4.22 Å and all at 5.35 Å", "energy_meV_per_magnetic_atom": -25}, {"order": "spins opposed in all of the U–U pairs at 4.00 Å, none at 4.22 Å and none at 5.35 Å", "energy_meV_per_magnetic_atom": -24}, {"order": "parallel spins", "energy_meV_per_magnetic_atom": 0}]}, "structure": {"cell": {"a": 9.854, "b": 11.637, "c": 5.783}, "sites": [["U", "8j", 0.2286, 0.3678, 0], ["Rh", "4a", 0, 0, 0.25], ["Rh", "8j", 0.1069, 0.6415, 0], ["Si", "4b", 0.5, 0, 0.25], ["Si", "8g", 0, 0.2189, 0.25], ["Si", "8j", 0.1572, 0.1041, 0]], "relaxed_in": "r²SCAN", "starting_structure": "a calculated one from the Materials Project"}, "ground_state": {"method": "r²SCAN", "program": "dft", "energy_above_hull_meV_per_atom": 0}, "notes_on_the_results": {"notes": ["By their coarse meshes of k-points, the list's energies can be several meV off.", "The crystal's relaxation began in space group C2/c with 20 atoms in the primitive cell, and ended within 0.03 Å of the higher symmetry of space group Ibam.", "Spins are opposed in all of the U–U pairs at 4.01 Å and in none at 4.22 Å. The spins form (110) layers 1.4 to 2.1 Å apart, two up and two down.", "This is the lowest state found from 11 collinear starts. The list's distances and energies, per U, are from rougher runs with fewer k-points, on the structure relaxed from parallel spins. With the two compared states relaxed and with the full k-points, this state lies 44 meV per U below parallel spins. The list leaves out further states, from −24 up."]}}